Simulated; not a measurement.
{"formula": "CrSn(SO4)2", "space_group": "C2/m", "property": "Bader charges", "method": {"name": "r²SCAN+U (U = 1 eV on Cr), with Bader's analysis of the density", "program": "our DFT code", "known_error": "In our tests on over 100 crystals, our DFT code's and VASP's mean charges of an element differed by 0.01 e in the median, and by about 0.3 e at most, in perchlorates, where our DFT code's match a calculation with all the electrons."}, "notes": ["A Bader charge is not an oxidation state: in a salt it's usually smaller, and in an alloy it also counts how the atoms share the space.", "Our own script averages the atoms' charges, and gives any maximum of the density on a bond between two like atoms of a non-metal or metalloid to those atoms.", "The values leave out spin–orbit coupling.", "The remaining notes are on the crystal's structure and ground state.", "In our tests on oxides, the gap in r²SCAN with a U missed measured ones by 0.5 eV on average, and was about as often too wide as too narrow.", "r²SCAN+U can choose the wrong magnetic order, or give one to a crystal that really has none."], "structure": {"cell": {"a": 8.439, "b": 5.21, "c": 7.381, "beta": 91.99}, "sites": [["Cr", "2a", 0, 0, 0], ["Sn", "2c", 0, 0, 0.5], ["S", "4i", 0.3705, 0, 0.7748], ["O", "4i", 0.26, 0, 0.9194], ["O", "4i", 0.2975, 0, 0.59], ["O", "8j", 0.0241, 0.2663, 0.2109]], "relaxed_in": "r²SCAN+U (U = 1 eV on Cr)", "starting_structure": "a calculated one from the Alexandria database"}, "values": {"mean_charges_e": {"Cr": 1.61, "Sn": 1.63, "S": 4.06, "O": -1.42}, "mean_basin_volumes_Å3": {"Cr": 10.3, "Sn": 20.5, "S": 3.6, "O": 15.2}}, "ground_state": {"method": "r²SCAN+U", "program": "our DFT code", "energy_above_hull_meV_per_atom": 171, "magnetic_order": "antiferromagnetic"}, "run_times": {"this_property": ["Our DFT code, r²SCAN+U single point with Bader charges (24 atoms, 128 k-points, spin-polarised): 48 s on 16 vCPUs (AMD EPYC)."]}}